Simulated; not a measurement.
{"formula": "Cu3PSe4", "space_group": "Pmn2_1", "property": "piezoelectric response", "method": {"name": "r²SCAN, from the Berry phases and stresses of strained cells, the Born charges and the vibrations at Γ, at 0 K", "program": "dft", "known_error": "In our tests of r²SCAN on three crystals like wurtzite, d₃₃ was 2 to 20% from the measured one, and a soft crystal's coefficients, or those whose electrons' and atoms' parts largely cancel, can be much further off."}, "notes": ["The coefficients are the independent ones of one domain, in Voigt's notation, with x along a and y in the plane of a and b. e is for a held strain, and d for a free crystal.", "The remaining notes are on the crystal's structure and ground state.", "r²SCAN puts Cu's and Ag's filled d levels too high, so such a compound's gap is typically 0.6 to 1.1 eV too narrow, and can close."], "caution": "Some of these results are doubtful; see the notes after them.", "structure": {"cell": {"a": 7.675, "b": 6.667, "c": 6.377}, "sites": [["Cu", "2a", 0, 0.1538, 0], ["Cu", "4b", 0.2465, 0.3242, 0.4897], ["P", "2a", 0, 0.8275, 0.4989], ["Se", "2a", 0, 0.1453, 0.6231], ["Se", "2a", 0, 0.8214, 0.1424], ["Se", "4b", 0.2427, 0.6639, 0.6168]], "relaxed_in": "r²SCAN", "starting_structure": "a measured one from the Crystallography Open Database"}, "values": {"largest_longitudinal_e_C_per_m2": 0.08, "largest_longitudinal_d_pC_per_N": 1.0, "largest_shear_d_pC_per_N": 2.4, "size_of_hydrostatic_d_pC_per_N": 0.1, "largest_longitudinal_g_mV_m_per_N": 8.6, "largest_thickness_coupling_k2_percent": 0.0, "largest_shear_thickness_coupling_k2_percent": 0.1, "largest_clamped_film_e31f_C_per_m2": 0.08, "largest_harvesting_figure_GPa": 0.1, "e_C_per_m2": {"e15": -0.06, "e24": -0.01, "e31": 0.04, "e32": 0.06, "e33": -0.08}, "d_pC_per_N": {"d15": -2.4, "d24": -0.4, "d31": 0.3, "d32": 0.7, "d33": -0.9}, "elastic_constants_GPa": {"C11": 111, "C12": 55.4, "C13": 40.5, "C22": 114, "C23": 43.1, "C33": 146, "C44": 26.9, "C55": 27.0, "C66": 29.5}}, "ground_state": {"method": "r²SCAN", "program": "dft", "energy_above_hull_meV_per_atom": 0, "magnetic_order": "none"}, "notes_on_the_results": {"notes": ["The longitudinal e is largest in size along c, at −0.08 C/m². Of that, +0.41 comes from the electrons with the atoms held, and −0.49 from the atoms' shifts.", "A plate's most nearly longitudinal thickness vibration has a coupling k² of under 0.1%, however the plate is cut. A shear thickness vibration's k² is up to 0.1%, with the normal along a.", "In a film that its substrate holds in the plane, the transverse coefficient e₃₁,f, which is the charge on its faces for a stretch in the plane, is up to 0.08 C/m² in size, with the film's normal along c. The harvesting figure e₃₁,f²/ε is up to 0.1 GPa, with the normal along c, where the film's relative permittivity is 13.2.", "In size, the largest longitudinal d is 1.0 pC/N, along (x, y, z) = (0.65, 0.00, 0.76). The largest voltage coefficient g of a plate with electrodes on its faces, which is d over the free crystal's permittivity, both along its normal, is 8.6 mV m/N, along (x, y, z) = (0.62, 0.00, 0.79). The largest shear coefficient of any cut is 2.4 pC/N in size, with the field along a, and the shear in a plane that contains the field. The hydrostatic coefficient, which is the polarisation that an equal pressure on all sides gives, is 0.1 pC/N in size. For a field along the polar axis, in whichever sense gives the larger result, the least of the three principal strain coefficients is −0.7 pC/N. That is no further from zero than its error of 0.8 pC/N, so its sign isn't settled.", "No total e here reaches 0.1 C/m², and two programs' values can differ by 0.02 C/m², so e and the figures that follow from it are rough."]}, "run_times": {"this_property": ["r²SCAN DFPT Γ-point phonons, permittivity and Born charges with their ground state (16 atoms, 120 k-points, 1,200-point k-mesh for the field's response in a reduced basis): 60 min on 16 vCPUs (Intel Xeon).", "r²SCAN DFPT permittivity and Born charges with their ground state (16 atoms, 490 k-points, 5,184-point k-mesh for the field's response in a reduced basis): 19 min on 32 vCPUs (AMD EPYC).", "r²SCAN single point with Berry-phase polarisation, 7 runs (16 atoms, 294 k-points): 76 s to 3.2 min each on 16 vCPUs, summing to 14 min.", "Together these used 30 vCPU-hours."]}}